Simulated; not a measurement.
{"formula": "Mg2SbN3", "space_group": "Cmc2_1", "property": "point defect", "of": {"defect": "C on N's site", "site": ["N", "4a", 0, 0.347, 0.8752]}, "method": {"name": "HSE06 supercell at one k-point, with the atoms held where r²SCAN left them after a search in PBEsol, and corrected for its size", "program": "VASP 6.6.1, with our DFT code for the band gap and the permittivities, and pydefect 0.10.1 for the correction", "known_error": "Only two deep acceptors' levels were checked, which were 0.06 and 0.13 eV deeper than measured."}, "notes": ["Charges from +1 to −1 were calculated, in a supercell of 72 atoms whose images lie 10.3 Å apart. There, at one mean-value k-point, away from Γ, VASP relaxed nine defect structures with PBEsol, and then, with r²SCAN, the best at each charge that the defect held. A relaxation stops, often at its first step in the second functional, once it is predicted to gain under 4 meV more in the first or 8 meV in the second, and that gain is counted. One that runs out of steps may have up to 50 meV left. The size correction (after Kumagai and Oba) uses a static permittivity of 8.1 to 10.4 by axis. Of two sites it is on the one that is lowest at a charge of −1, by 0.99 eV in PBEsol. Its other charges were started only there, and on another site its levels may differ.", "VASP then ran HSE06 on three of the defect's structures and on the perfect cell, with the atoms held. Those are the states that were stable in r²SCAN or might become so, and the hybrid hasn't tested any other charge. The valence-band top is the perfect cell's highest level, moved by r²SCAN's step from its k-point to the true top, and the gap of 2.7 eV is HSE06's by our DFT code. These values leave out spin–orbit coupling, which hardly changes the ground state's gap.", "Only the nearest neighbours are listed, so longer bonds may be left out.", "The remaining notes are on the crystal's structure and ground state.", "The gap in r²SCAN is typically 20 to 30% too narrow, by our tests."], "caution": "Some of these results are doubtful; see the notes after them.", "structure": {"cell": {"a": 10.257, "b": 5.897, "c": 5.357}, "sites": [["Mg", "8b", 0.1703, 0.1622, 0], ["Sb", "4a", 0, 0.3244, 0.4942], ["N", "4a", 0, 0.347, 0.8752], ["N", "8b", 0.1606, 0.1745, 0.3893]], "relaxed_in": "r²SCAN", "starting_structure": "a calculated one from the Materials Project"}, "values": {"host_band_gap_eV": 2.7, "stable_charges": [0, -1], "transition_levels": [{"charges": "0/-1", "above_valence_band_eV": 1.34, "below_conduction_band_eV": 1.36}]}, "ground_state": {"method": "r²SCAN", "program": "our DFT code", "energy_above_hull_meV_per_atom": 0, "magnetic_order": "none"}, "notes_on_the_results": {"notes": ["As the Fermi level rises through the gap, the defect's charge goes from 0 to −1. (0/−1) lies 1.34 eV above the valence-band top and 1.36 eV below the conduction-band bottom. No positive state was found to be stable in the gap (though the crossing (+1/0) lies only 0.50 eV inside the valence band).", "Counting from the valence-band top, the study from r²SCAN's energies, in the same gap, has (+1/0) at 0.01 eV; (0/−1) at 1.45 eV. Not all of that study's levels are settled.", "At a charge of −1, it has 2 Sb at 2.05 Å and 2 Mg at 2.16 Å, where N had 2 Sb at 2.04 Å and 2 Mg at 2.16 Å. At a charge of 0, with one unpaired electron and 60% of the atoms' spin on one C, it has 2 Sb at 2.11 Å and 2 Mg at 2.26 Å, where N had 2 Sb at 2.04 Å and 2 Mg at 2.16 Å.", "At a charge of +1, HSE06 leaves a force of 0.8 eV/Å, net of any in the perfect cell, on an atom of a localised state that misses being stable by 0.50 eV, so that state might gain up to some tenths of an eV by relaxing.", "HSE06 often makes so wide a gap too narrow, by a few tenths of an eV or, in the widest, by over 2 eV, so levels may lie further from one edge or both than is given, and one just inside the true gap may be missed.", "The remaining notes are on the crystal's structure and ground state.", "An estimate puts this formula's other structure higher. It rests on a stored DFT result in our DFT code's r²SCAN+rVV10, shifted by a fit to the scale of our DFT code's r²SCAN. Only the shift depends on a structure that a learned potential relaxed."]}, "run_times": {"this_property": ["Our DFT code, r²SCAN single point (12 atoms, 72 k-points): 8 s on 4 vCPUs (AMD EPYC).", "Our DFT code, HSE06 single point with band energies (12 atoms, 64 k-points, bands at 2 k-points): 38 s on 16 vCPUs (AMD EPYC).", "Our DFT code, r²SCAN single point with band energies (12 atoms, 150 k-points, bands at 4 k-points): 11 s on 4 vCPUs (AMD EPYC).", "Our DFT code, r²SCAN DFPT Γ-point phonons, permittivity and Born charges with their ground state (12 atoms, 96 k-points, further k-points of its own for the field's response): 3.0 min on 4 vCPUs (Intel Xeon Platinum 8488C).", "pydefect, finite-size charge corrections, 11 runs: 1 to 3 s each on 4 vCPUs (AMD EPYC), summing to 23 s.", "Its runs, timed or not, include those on the perfect crystal, and the semilocal search for the defect's structures."]}}